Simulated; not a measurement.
{"formula": "GaO", "space_group": "Imm2", "property": "Raman spectrum", "method": {"name": "harmonic modes at Γ, from force constants, Born charges and Raman tensors by perturbation theory in r²SCAN, with Placzek's formula for a powder's areas at 532 nm and 300 K, off resonance", "program": "The DFT code, with our own scripts for the modes, their symmetries and their areas", "known_error": "In our tests on 40 insulators, half of 110 measured Raman lines were met within 1.4%, and nine in ten within 7%; the line of largest area was the one that is measured strongest in 8 of 10 crystals (whose spectra we took from memory), and no efficiency was set against a measured one."}, "notes": ["Strongest means of largest area. Widths aren't calculated, and a narrow line may stand taller.", "Only a few kinds of bond are examined in naming a mode's motion, so it may also stretch others.", "Stability away from Γ wasn't calculated.", "The remaining notes are on the crystal's structure and ground state.", "The crystal lies 37 meV per atom above another structure of this formula, one from our own calculations in space group Pbca.", "The gap in r²SCAN is typically 20 to 30% too narrow, by our tests."], "caution": "Some of these results are doubtful; see the notes after them.", "values": {"lines_allowed_by_symmetry": 9, "strongest_line_cm-1": 346, "strongest_line_percent_of_area": 42, "strongest_line_efficiency_1e-9_per_cm_per_sr": 130, "total_efficiency_1e-9_per_cm_per_sr": 320, "lines": [{"frequency_cm-1": 143, "symmetry": "A1", "area_percent_of_strongest": 90, "kinetic_energy_and_motion": "O 85%"}, {"frequency_cm-1": 158, "symmetry": "A2", "area_percent_of_strongest": 6, "kinetic_energy_and_motion": "Ga 91%"}, {"frequency_cm-1": 267, "symmetry": "B2", "area_percent_of_strongest": 9, "kinetic_energy_and_motion": "Ga 82%, O 18%"}, {"frequency_cm-1": 321, "symmetry": "B2", "area_percent_of_strongest": 11, "kinetic_energy_and_motion": "O 68%, Ga 32%"}, {"frequency_cm-1": 346, "symmetry": "A1", "area_percent_of_strongest": 100, "kinetic_energy_and_motion": "Ga 91%"}, {"frequency_cm-1": 516, "symmetry": "B1", "area_percent_of_strongest": "<1", "kinetic_energy_and_motion": "O 81%, Ga 19%; stretches Ga–O"}, {"frequency_cm-1": 553, "symmetry": "A2", "area_percent_of_strongest": 14, "kinetic_energy_and_motion": "O 91%; stretches Ga–O"}, {"frequency_cm-1": 565, "symmetry": "A1", "area_percent_of_strongest": 7, "kinetic_energy_and_motion": "O 87%; stretches Ga–O"}, {"frequency_cm-1": 645, "symmetry": "B2", "area_percent_of_strongest": 1, "kinetic_energy_and_motion": "O 96%; stretches Ga–O"}], "optical_modes_by_where_symmetry_allows_them": {"Raman": "2A2", "Raman and infrared": "3A1 + B1 + 3B2"}, "mean_electronic_permittivity": 4.1}, "structure": {"cell": {"a": 3.082, "b": 8.15, "c": 4.87}, "sites": [["Ga", "4d", 0, 0.1488, 0], ["O", "4d", 0, 0.2507, 0.3504]], "relaxed_in": "r²SCAN", "starting_structure": "a calculated one from the Alexandria database"}, "ground_state": {"method": "r²SCAN", "program": "dft", "energy_above_hull_meV_per_atom": 37, "magnetic_order": "none"}, "notes_on_the_results": {"notes": ["The line at 143 cm⁻¹ is 90% as strong as the strongest, so a small error could make them change places.", "In the vibration at 346 cm⁻¹, with the largest move of an atom taken as 0.1 Å, the first-order changes of length include +0.03 to +0.09 Å for Ga–O (1.89 to 1.90 Å long) and −0.20 Å for Ga–Ga (2.43 Å long).", "With a least direct gap of only 2.10 eV in r²SCAN, the Raman strengths are rough, and in our test a gap of 1.2 eV gave ZnO the wrong strongest line. They grow fast as a gap narrows, so any error in the gap shows in them, and a laser of 2.33 eV that is near the real gap, or above it, gives other strengths, by resonance.", "Polar modes are given at their transverse frequencies, with only the Raman area that is scattered within about 15 cm⁻¹ of those. Their longitudinal and oblique waves scatter at other frequencies, up to 722 cm⁻¹, and are left out of the lines, the total and the shares."]}, "run_times": {"this_property": ["r²SCAN DFPT Γ-point phonons, permittivity and Born charges with their ground state (4 atoms, 240 k-points, further k-points of its own for the field's response): 57 s on 4 vCPUs (AMD EPYC).", "r²SCAN DFPT Raman tensors and χ⁽²⁾ with their ground state (4 atoms, 135 k-points, 1,080-point k-mesh for the density and further k-points of its own for the field's response): 92 s on 16 vCPUs (AMD EPYC).", "Together these used 28 vCPU-minutes."]}}